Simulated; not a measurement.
{"formula": "MgAl2VO6", "space_group": "P1", "property": "orbital make-up of the electronic states", "method": {"name": "r²SCAN+U (U = 1 eV on V), with Löwdin's projections of the states", "program": "our DFT code", "known_error": "In our tests on eleven compounds of Cr to Ni, VASP's U, which acts on other orbitals than our DFT code's, gave the d states 1 to 9 points more of the valence edge, in one made the lowest empty state another band's, and moved the d states' centre up by up to 0.4 eV and the anion's p down by up to 0.6 in the five where those were compared, while another choice of orbitals often changes a share by 10 to 60% of itself."}, "notes": ["Our DFT code projects the states on free atoms' orbitals, made orthogonal by Löwdin's method, and our own script averages over energy, so counts and shares are approximate.", "A shell's centre is the mean energy of the middle 80% of its filled states, over all its element's atoms, and its marks are the means around their 10% and 90% points. Its count includes its share of the bonds, so a formally empty shell has one too.", "What a shell has below the lowest energy that is counted, as in the 2s bands of N, O and F, is left out, so its count can be short.", "Energies are from the valence-band top, and states are counted down to −12 eV. A shell may have gaps between its marks, so its centre is a mean and needn't be a level. Weight in a distant band can pull a mark far out, and the centre too.", "The U lowers the filled states of the shell that it acts on and raises the empty ones, so these figures depend on its size.", "The shares of the highest filled and the lowest empty state are means over any states that are degenerate with them. Those within 0.3 eV can differ, since a flatter band nearby can outweigh that state.", "The rest of the states lies in shells that aren't named, such as most elements' outer s, or in no orbital, as between the atoms. Most metals' empty p shells aren't projected on, so their neighbours' counts and shares take in part of that weight.", "The remaining notes are on the crystal's structure and ground state.", "r²SCAN+U can choose the wrong magnetic order, or give one to a crystal that really has none.", "A U can give moments to a compound with one d electron that really has none, as it does the metal SrVO₃, and VO₂, whose ions really pair."], "caution": "The crystal's structure or ground state is in some doubt; see the notes after the results.", "structure": {"cell": {"a": 4.846, "b": 4.913, "c": 5.226, "alpha": 62.06, "beta": 89.72, "gamma": 60.77}, "sites": [["Mg", "1a", 0, 0, 0], ["Al", "1a", 0.2964, 0.4177, 0.8691], ["Al", "1a", 0.7873, 0.4323, 0.3655], ["V", "1a", 0.4945, 0.0099, 0.4767], ["O", "1a", 0.0834, 0.5019, 0.1658], ["O", "1a", 0.2113, 0.9071, 0.6589], ["O", "1a", 0.4263, 0.9114, 0.1669], ["O", "1a", 0.5815, 0.2409, 0.6605], ["O", "1a", 0.6723, 0.2536, 0.1719], ["O", "1a", 0.9081, 0.5393, 0.6516]], "relaxed_in": "r²SCAN+U (U = 1 eV on V)", "starting_structure": "a calculated one from the Alexandria database"}, "values": {"filled_shells": {"Al 3p": {"electrons_per_atom": 0.7, "centre_eV": -5.18, "lower_mark_eV": -6.7, "upper_mark_eV": -3.0}, "V 3d": {"electrons_per_atom": 2.9, "centre_eV": -3.46, "lower_mark_eV": -6.4, "upper_mark_eV": -0.1}, "O 2p": {"electrons_per_atom": 5.1, "centre_eV": -3.71, "lower_mark_eV": -6.3, "upper_mark_eV": -1.8}}, "shares_within_0.3_eV_of_the_valence_band_top_percent": {"V 3d": 69, "O 2p": 28, "Al 3p": 1, "the rest": 3}, "shares_within_0.3_eV_of_the_conduction_band_bottom_percent": {"V 3d": 79, "O 2p": 17, "Al 3p": 1, "the rest": 3}, "shares_of_the_highest_filled_state_percent": {"V 3d": 69, "O 2p": 28, "Al 3p": 1, "the rest": 3}, "shares_of_the_lowest_empty_state_percent": {"V 3d": 82, "O 2p": 13, "Al 3p": 1, "the rest": 4}, "other_spins_edge_below_the_valence_band_top_eV": 1.38, "other_spins_edge_above_the_conduction_band_bottom_eV": 0.77, "top_and_bottom_have_opposite_spins": false}, "ground_state": {"method": "r²SCAN+U", "program": "our DFT code", "energy_above_hull_meV_per_atom": 57, "magnetic_order": "ferromagnetic"}, "notes_on_the_results": {"notes": ["The remaining notes are on the crystal's structure and ground state.", "The electrons with a U may settle in several states, and this is the lowest that a search found in this cell."]}, "run_times": {"this_property": ["Our DFT code, r²SCAN+U single point with density of states (10 atoms, 252 k-points, 2,730-point k-mesh for the density of states, spin-polarised): 1.8 min on 16 vCPUs (AMD EPYC)."]}}